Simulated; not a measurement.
{"formula": "AgAu", "space_group": "I4_1/amd", "property": "relaxed structure and formation energy", "method": {"name": "r²SCAN", "program": "dft", "known_error": "On alloys and other crystals with few anions or none in our tests, it missed measured formation enthalpies by 0.05 eV per atom and volumes by 1.5% on average. Its competing phases and elements may have used any of our builds. Put on one zero, their energies agreed within 0.13 meV per atom in nine of ten, but about one magnetic run in fifty ended in another state."}, "notes": ["A learned potential took the relaxation's first steps, and DFT finished it. No distortion of lower symmetry was looked for, except any that an order of spins or orbitals brings, so the crystal may be unstable against one.", "The values with spin–orbit coupling rest on a further run, with no atom moved. All the others leave it out.", "The hull is built from a list of measured and predicted phases of these elements, in the same method. Most of those were relaxed by a learned potential and then loosely by DFT, which in a few left the potential's cell as it was.", "In our tests the cohesive energies of 22 transition metals missed by 0.4 eV per atom on average, and a compound carries its elements' errors in proportion.", "The states at the Fermi level are averaged over about 0.1 eV.", "The formation energy is relative to fcc Ag and fcc Au."], "structure": {"origin_choice": 2, "cell": {"a": 4.116, "c": 8.216}, "sites": [["Ag", "4a", 0, 0.75, 0.125], ["Au", "4b", 0, 0.25, 0.375]], "relaxed_in": "r²SCAN", "before_relaxation": {"source": "a calculated one from the Alexandria database", "space_group": "Fddd", "origin_choice": 2, "cell": {"a": 5.834, "b": 5.925, "c": 8.309}, "sites": [["Ag", "8a", 0.125, 0.125, 0.125], ["Au", "8b", 0.125, 0.125, 0.625]]}}, "values": {"formation_energy_eV_per_atom": -0.076, "energy_above_hull_meV_per_atom": 0, "cohesive_energy_eV_per_atom": 3.22, "band_gap_eV": 0.0, "states_at_fermi_level_per_eV_per_atom": 0.25, "unenhanced_sommerfeld_coefficient_mJ_per_K2_per_mol_of_atoms": 0.6, "density_g_per_cm3": 14.55, "volume_Å3_per_atom": 17.4, "magnetic_order": "none", "formation_energy_with_spin_orbit_eV_per_atom": -0.071, "band_gap_with_spin_orbit_eV": 0.0, "states_at_fermi_level_with_spin_orbit_per_eV_per_atom": 0.26, "dimensions_of_bonding": 3, "is_polar": false, "nearest_neighbours_Å": {"Ag–Ag": 2.91, "Au–Au": 2.91}, "neighbours": {"Ag": "4 Ag at 2.91 Å and 8 Au at 2.91 Å [cuboctahedron]", "Au": "4 Au at 2.91 Å and 8 Ag at 2.91 Å [cuboctahedron]"}, "lowest_mixture_of_other_formulas": [{"formula": "Ag3Au4", "space_group": "Immm", "share_of_atoms": 0.5, "formation_energy_eV_per_atom": -0.072, "structure_is_from": "Alexandria"}, {"formula": "Ag4Au3", "space_group": "Immm", "share_of_atoms": 0.5, "formation_energy_eV_per_atom": -0.074, "structure_is_from": "Alexandria"}], "energy_above_that_mixture_meV_per_atom": -3}, "measured": ["Measured on Ag0.5Au0.5 (alloy, Fm-3m): formation enthalpy -0.95 kcal/mol, or -0.0412 eV/atom (solid solution).", "Measured on Ag0.5Au0.5 (alloy, Fm-3m): formation enthalpy -0.95 kcal/mol (solid solution)."], "notes_on_the_results": {"notes": ["The crystal's relaxation began in space group Fddd with 4 atoms in the primitive cell, and ended within 0.03 Å of the higher symmetry of space group I4_1/amd.", "Another structure of this formula, one built by analogy with a form of CuAu, in space group P4/mmm, lies 3 meV per atom below the crystal, which counts as a tie, and has nearly the same volume.", "No lower state came from starting with parallel spins."]}, "run_times": {"relaxation_and_ground_state": ["The learned potential PET-MAD, first guess at the structure, which DFT may not use (4 atoms): 10 s on 4 vCPUs (AMD EPYC).", "r²SCAN single point, 4 runs (4 atoms): from 6 s (432 k-points, light settings) to 8 s (432 k-points, spin-polarised, light settings) on 4 vCPUs (AMD EPYC), summing to 28 s.", "r²SCAN relaxation (4 atoms, 600 k-points, 5 steps): 13 s on 4 vCPUs (AMD EPYC).", "r²SCAN relaxation (4 atoms, 3,200 k-points, 5 steps): 12 s on 16 vCPUs (AMD EPYC).", "r²SCAN single point with band energies (4 atoms, 600 k-points, bands at 278 k-points): 15 s on 4 vCPUs (AMD EPYC).", "r²SCAN single point with density of states (4 atoms, 2,025 k-points): 11 s on 4 vCPUs (AMD EPYC).", "r²SCAN+SOC single point with density of states (4 atoms, 2,025 k-points): 16 s on 16 vCPUs (AMD EPYC).", "Together these used 13 vCPU-minutes."]}}